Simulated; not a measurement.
{"material": "amorphous SiO₂/largely crystalline HfO₂ with an oxide layer of 75% Mg and 25% Pr", "family": "dipole layers between amorphous silica and largely crystalline hafnia", "design": {"dopant": "Mg", "codopant": "Pr", "share": 25}, "added_cations_1e14_per_cm2": {"Mg": 5.44, "Pr": 1.81}, "method": "Learned potentials made this structure. NEP89 quenched the two films, and PET-MAD relaxed them, and then, with every mass set to 25 u, melted the middle of the stack at 5000 K, held it at 3200 K for 4.5 ps, cooled it to 1400 K in 9 ps and then to 100 K, and relaxed it. r²SCAN in our DFT code at 500 eV (PAW, Γ point, dipole correction) then relaxed it for up to 12 steps, towards 0.12 eV/Å. Atoms tagged 0 stayed where the potentials put them, and those tagged 2 moved as one body. The undoped stacks' and crystalline oxides' values were calculated beforehand in our DFT code, with the same PAW files. A threshold shift is the vacuum step of a blank, which is the same stack with a layer of HfO₂, less this stack's. The learned potential is poor for open 4f shells, so it melted La in place of Pr, and only the DFT relaxation tells the two apart. There Pr is trivalent, with its 4f electrons held in the core, so their levels are left out of the gap.", "check_against_measurements": "This method missed its check: for six elements, differences between mean shifts were 0.32 V off, where 0.25 was allowed and predicting no change gives 0.44. That supports a large change's direction, and not its size. The other quantities are unchecked. No measured shift was compared for Pr.", "limits": "There is no silicon channel, gate metal or fixed charge, and the layer was put at the interface by hand. The potentials have no explicit long-range electrostatics. PET-MAD's energies favour large dipoles more than r²SCAN's do, so it probably exaggerates differences between layers. The slab's free faces can set its gap. The melt's height is fixed by an assumed volume for each oxide, which the added thickness mostly repeats.", "note": "This is one small glass. Its step scatters from glass to glass by 0.6 to 1.2 V, depending on the layer, so only the mean of many is a prediction. A state's shares are as our DFT code divides it among the atoms, and another division would give other shares.", "caution": "Some of these results are doubtful; see the notes after them.", "zero_of_the_shifts": "The blank only adds HfO₂ to HfO₂, which should shift nothing, yet its vacuum step lies 0.26 ± 0.05 V from that of the stack with no layer, for an unknown cause. So the zero of these shifts is unsure by about that much, and those from the blank were mostly more negative than the measured ones.", "threshold_shift_of_all_cells_V": {"mean": -0.412, "standard_error": 0.072, "cells": 128, "mean_from_the_stack_with_no_layer": -0.147}, "r2SCAN": {"vacuum_step_hafnia_less_silica_eV": -0.361, "slab_gap_eV": 4.076, "highest_filled_state_shares": {"O": 0.95, "Si": 0.0, "Hf": 0.03, "Pr": 0.0, "Mg": 0.02}, "lowest_empty_state_shares": {"O": 0.62, "Si": 0.14, "Hf": 0.02, "Pr": 0.09, "Mg": 0.12}, "threshold_shift_V": -1.1, "largest_force_left_eV_per_angstrom": 0.831, "dopants": {"Mg": {"effective_coordination_number": 3.87, "oxygen_bond_angstrom": 1.977, "share_of_its_oxygens_on_Si": 0.57, "share_of_its_oxygens_on_Hf": 0.48}, "Pr": {"effective_coordination_number": 5.22, "oxygen_bond_angstrom": 2.434, "share_of_its_oxygens_on_Si": 0.64, "share_of_its_oxygens_on_Hf": 0.45}}, "Si_O_Si_bridges": 42, "oxygens_on_one_Si": 12, "O_O_bonds": 0}, "structure_from_the_learned_potentials": {"cell_angstrom": [10.5, 10.5, 28.0], "elements": "O Si O O O O O O O O O O O Si Si Si O O Si Si O O O O Si Si O Si Si O Si O Si O O O O Si O Si Si O O O Si O O O O O Si O O O O O O O Si O Si O Si O O Si Si Si Si O O O Hf O O Hf Hf O O O O O O O O O O O O Hf O O O Hf O Hf O O O O O O Hf O Hf O O Hf Hf Hf O O Hf O O O Hf Hf O O O O Hf O Hf Hf O Hf O Hf O Hf O O Hf Hf O O O Hf O O O Hf O Pr O O O Mg O O Mg Pr Mg Mg O Mg O O Mg", "tags": "01100111000100001100110111110001100100111000001010010110000111100011001111121122222111212221111211212221112211212222112211212122112221122211121211111111111111111", "positions_angstrom": [[9.02, 7.674, 6.026], [9.908, 7.21, 11.394], [3.071, 7.27, 10.748], [6.569, 7.898, 8.636], [5.704, 0.952, 7.678], [8.606, 7.622, 10.471], [6.957, 5.093, 12.169], [2.2, 1.598, 10.042], [7.184, 9.766, 6.088], [5.627, 4.313, 5.46], [6.888, 3.154, 7.345], [0.655, 3.107, 11.731], [9.786, 10.264, 5.986], [10.114, 6.482, 6.364], [3.222, 9.884, 6.306], [6.782, 3.162, 5.717], [10.119, 7.85, 12.868], [10.024, 5.622, 11.81], [4.653, 4.762, 6.726], [9.652, 3.538, 6.001], [5.619, 6.06, 10.306], [0.569, 7.513, 10.332], [3.261, 10.345, 7.858], [4.567, 0.768, 14.446], [5.793, 6.274, 11.908], [1.87, 6.694, 9.838], [2.1, 9.628, 9.993], [0.463, 7.179, 14.176], [9.175, 4.836, 8.623], [6.327, 1.685, 5.226], [5.993, 0.391, 6.154], [7.233, 9.724, 10.363], [3.138, 8.907, 11.008], [0.166, 2.249, 5.859], [3.303, 5.57, 6.301], [1.933, 6.553, 13.863], [5.41, 5.811, 7.692], [2.508, 6.942, 6.718], [4.619, 9.369, 10.517], [5.845, 1.214, 13.55], [7.872, 8.636, 9.366], [2.224, 7.022, 8.311], [3.272, 8.268, 6.226], [9.987, 6.098, 7.956], [8.67, 9.215, 6.517], [1.891, 0.118, 5.685], [8.17, 2.885, 12.251], [4.352, 3.371, 7.562], [5.79, 2.869, 13.237], [10.084, 5.055, 5.554], [0.534, 0.724, 6.389], [9.517, 4.064, 9.987], [1.067, 7.062, 6.007], [1.233, 0.857, 12.682], [5.967, 2.755, 9.681], [8.748, 9.251, 8.138], [8.274, 3.358, 5.145], [9.363, 3.619, 7.584], [5.638, 2.512, 8.151], [3.182, 2.675, 12.312], [7.197, 3.786, 13.187], [6.111, 7.905, 12.119], [0.287, 4.459, 10.984], [4.597, 10.316, 5.586], [0.81, 0.624, 8.018], [6.348, 6.304, 8.892], [1.932, 1.966, 11.679], [5.984, 9.413, 11.358], [2.168, 0.381, 8.908], [7.698, 5.417, 8.887], [3.037, 9.049, 12.611], [1.508, 5.111, 10.122], [0.218, 7.988, 17.325], [8.902, 9.123, 17.235], [7.231, 9.11, 19.247], [1.959, 0.978, 22.422], [2.034, 0.114, 18.683], [0.176, 6.452, 18.771], [3.708, 7.377, 22.854], [3.708, 10.184, 22.795], [7.207, 10.186, 22.802], [7.21, 2.127, 22.853], [3.709, 4.935, 22.8], [7.17, 1.149, 19.015], [7.261, 3.842, 19.227], [3.663, 6.421, 18.875], [8.949, 4.981, 20.846], [8.846, 1.429, 17.163], [8.957, 7.703, 21.039], [8.958, 0.981, 22.425], [5.457, 10.229, 20.841], [3.725, 1.208, 18.89], [2.004, 6.669, 16.977], [5.398, 0.099, 18.777], [0.202, 9.109, 19.108], [1.959, 6.229, 22.427], [8.767, 6.617, 17.046], [5.512, 6.788, 17.196], [8.948, 10.23, 20.841], [0.257, 1.132, 18.799], [7.206, 4.937, 22.808], [5.458, 4.981, 20.846], [5.46, 0.98, 22.426], [5.594, 3.975, 17.252], [5.408, 5.324, 18.716], [3.778, 9.124, 19.071], [3.708, 2.125, 22.852], [0.209, 3.566, 21.327], [0.182, 2.58, 17.31], [1.917, 5.324, 18.723], [1.956, 4.977, 20.844], [8.919, 3.954, 17.215], [3.71, 8.815, 21.324], [1.959, 2.45, 21.035], [5.459, 7.702, 21.041], [1.956, 10.226, 20.839], [3.712, 7.897, 17.304], [8.983, 5.268, 18.777], [0.206, 10.185, 22.792], [0.209, 7.377, 22.852], [1.966, 9.263, 17.189], [2.085, 1.461, 16.944], [0.209, 8.814, 21.323], [0.079, 2.577, 15.281], [7.209, 3.57, 21.33], [8.972, 0.02, 18.705], [7.21, 7.379, 22.855], [3.709, 3.566, 21.326], [0.144, 3.875, 19.189], [7.199, 2.635, 17.616], [0.21, 2.126, 22.852], [8.957, 6.231, 22.43], [5.461, 2.453, 21.041], [7.211, 6.378, 19.079], [7.218, 7.848, 17.683], [5.46, 6.23, 22.43], [8.959, 2.454, 21.039], [0.207, 4.935, 22.798], [5.702, 9.323, 17.17], [3.696, 2.878, 17.143], [3.644, 3.901, 19.003], [1.958, 7.7, 21.037], [1.698, 4.048, 17.184], [7.208, 8.82, 21.327], [10.388, 5.861, 14.923], [9.589, 1.61, 13.709], [3.447, 3.848, 15.369], [7.717, 4.094, 14.625], [7.156, 0.926, 14.481], [7.433, 3.564, 10.529], [0.47, 8.448, 15.212], [3.774, 8.411, 15.318], [8.837, 5.164, 15.683], [2.414, 10.222, 14.69], [4.025, 3.875, 13.502], [3.615, 7.41, 13.618], [5.972, 0.214, 12.293], [5.875, 0.1, 15.775], [5.484, 1.5, 17.069], [4.629, 5.842, 12.924], [1.844, 5.158, 15.474]]}, "structure_after_r2SCAN": {"cell_angstrom": [10.5, 10.5, 28.0], "elements": "O Si O O O O O O O O O O O Si Si Si O O Si Si O O O O Si Si O Si Si O Si O Si O O O O Si O Si Si O O O Si O O O O O Si O O O O O O O Si O Si O Si O O Si Si Si Si O O O Hf O O Hf Hf O O O O O O O O O O O O Hf O O O Hf O Hf O O O O O O Hf O Hf O O Hf Hf Hf O O Hf O O O Hf Hf O O O O Hf O Hf Hf O Hf O Hf O Hf O O Hf Hf O O O Hf O O O Hf O Pr O O O Mg O O Mg Pr Mg Mg O Mg O O Mg", "tags": "01100111000100001100110111110001100100111000001010010110000111100011001111121122222111212221111211212221112211212222112211212122112221122211121211111111111111111", "positions_angstrom": [[9.02, 7.674, 6.026], [9.865, 7.367, 11.308], [3.056, 7.398, 10.732], [6.569, 7.898, 8.636], [5.704, 0.952, 7.678], [8.524, 7.707, 10.445], [7.104, 5.781, 12.697], [2.156, 1.628, 10.023], [7.184, 9.766, 6.088], [5.627, 4.313, 5.46], [6.888, 3.154, 7.345], [0.668, 3.281, 11.763], [9.786, 10.264, 5.986], [10.114, 6.482, 6.364], [3.222, 9.884, 6.306], [6.782, 3.162, 5.717], [10.088, 8.157, 12.676], [9.981, 5.795, 11.767], [4.653, 4.762, 6.726], [9.652, 3.538, 6.001], [5.799, 6.081, 10.405], [0.504, 7.586, 10.201], [3.261, 10.345, 7.858], [4.682, 1.218, 14.218], [5.847, 6.604, 11.969], [1.857, 6.791, 9.844], [2.023, 9.652, 9.958], [0.491, 7.65, 13.982], [9.175, 4.836, 8.623], [6.327, 1.685, 5.226], [5.993, 0.391, 6.154], [7.21, 9.895, 10.223], [3.154, 9.033, 10.925], [0.166, 2.249, 5.859], [3.303, 5.57, 6.301], [1.907, 6.927, 13.628], [5.41, 5.811, 7.692], [2.508, 6.942, 6.718], [4.586, 9.517, 10.3], [5.869, 1.612, 13.207], [7.824, 8.698, 9.343], [2.224, 7.022, 8.311], [3.272, 8.268, 6.226], [9.987, 6.098, 7.956], [8.67, 9.215, 6.517], [1.891, 0.118, 5.685], [8.274, 3.419, 12.308], [4.352, 3.371, 7.562], [5.84, 3.296, 12.922], [10.084, 5.055, 5.554], [0.534, 0.724, 6.389], [9.549, 4.099, 9.989], [1.067, 7.062, 6.007], [1.164, 1.089, 12.7], [5.977, 2.738, 9.68], [8.748, 9.251, 8.138], [8.274, 3.358, 5.145], [9.363, 3.619, 7.584], [5.638, 2.512, 8.151], [3.236, 2.764, 12.167], [7.211, 4.211, 13.262], [6.049, 8.256, 12.04], [0.27, 4.612, 11.008], [4.597, 10.316, 5.586], [0.81, 0.624, 8.018], [6.348, 6.304, 8.892], [1.904, 2.102, 11.632], [5.917, 9.69, 11.182], [2.168, 0.381, 8.908], [7.698, 5.417, 8.887], [3.126, 9.351, 12.486], [1.527, 5.215, 10.172], [0.335, 8.667, 17.025], [8.996, 9.785, 16.909], [7.316, 9.909, 18.911], [2.043, 1.784, 22.094], [2.092, 0.825, 18.349], [0.214, 7.196, 18.459], [3.792, 8.182, 22.526], [3.792, 10.99, 22.467], [7.291, 10.991, 22.474], [7.294, 2.933, 22.525], [3.792, 5.74, 22.472], [7.312, 1.927, 18.564], [7.306, 4.606, 18.841], [3.757, 7.145, 18.613], [9.032, 5.787, 20.518], [8.976, 2.073, 16.618], [9.041, 8.508, 20.711], [9.041, 1.786, 22.097], [5.541, 11.035, 20.513], [3.814, 1.952, 18.498], [2.058, 7.333, 16.72], [5.509, 0.851, 18.442], [0.325, 9.866, 18.761], [2.042, 7.034, 22.099], [8.706, 7.236, 16.712], [5.603, 7.457, 16.912], [9.031, 11.035, 20.512], [0.288, 1.875, 18.515], [7.29, 5.742, 22.48], [5.541, 5.786, 20.517], [5.543, 1.785, 22.098], [5.616, 4.665, 16.926], [5.502, 6.017, 18.411], [3.844, 9.896, 18.769], [3.792, 2.93, 22.524], [0.293, 4.371, 20.999], [0.292, 3.335, 17.068], [1.998, 6.058, 18.422], [2.04, 5.782, 20.516], [9.054, 4.625, 16.98], [3.794, 9.62, 20.996], [2.043, 3.256, 20.707], [5.542, 8.507, 20.713], [2.04, 11.031, 20.511], [3.796, 8.551, 17.076], [9.031, 6.014, 18.465], [0.29, 10.99, 22.464], [0.293, 8.182, 22.524], [2.065, 9.94, 16.852], [2.085, 2.114, 16.653], [0.293, 9.619, 20.994], [0.31, 3.635, 14.997], [7.292, 4.376, 21.001], [9.048, 0.752, 18.323], [7.294, 8.184, 22.527], [3.793, 4.371, 20.998], [0.244, 4.65, 18.879], [7.295, 3.405, 17.146], [0.294, 2.931, 22.523], [9.041, 7.037, 22.102], [5.545, 3.258, 20.712], [7.283, 7.16, 18.846], [7.28, 8.542, 17.401], [5.543, 7.036, 22.102], [9.042, 3.259, 20.71], [0.291, 5.741, 22.47], [5.746, 10.001, 16.886], [3.775, 3.524, 16.9], [3.756, 4.64, 18.745], [2.042, 8.505, 20.709], [1.884, 4.69, 16.972], [7.292, 9.625, 20.998], [10.35, 6.403, 14.768], [9.653, 2.187, 13.865], [3.453, 4.29, 15.035], [7.634, 4.182, 14.821], [7.247, 1.339, 14.044], [7.531, 3.415, 10.477], [0.573, 8.992, 14.907], [3.868, 8.857, 15.089], [8.76, 5.71, 15.411], [2.555, 10.659, 14.492], [3.977, 4.193, 13.201], [3.626, 7.728, 13.544], [5.856, 0.592, 11.958], [6.075, 0.746, 15.504], [5.602, 2.189, 16.692], [4.544, 6.152, 12.792], [1.738, 5.455, 15.109]]}, "notes_on_the_results": {"known_limit": "Where our DFT code holds a lanthanide's 4f shell in the core, it uses pslibrary's PAW files with an added f projector. That projector was set by agreement with VASP, so a repeat in VASP isn't wholly independent. "}, "run_times": ["melt and quench of 2 cells with the learned potential PET-MAD, 64 runs (161 atoms): 2,188 to 4,863 s each on 4 vCPUs (AMD EPYC, Intel Xeon).", "r²SCAN relaxation in our DFT code, 128 runs (161 atoms): 121 to 919 s each on 16 vCPUs (AMD EPYC, Intel Xeon).", "HSE06 single point in our DFT code, 4 runs (161 atoms): 596 to 662 s each on 16 vCPUs (AMD EPYC)."]}